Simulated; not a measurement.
{"formula": "Ag2Au3Ge", "space_group": "Cmmm", "property": "relaxed structure and formation energy", "method": {"name": "r²SCAN", "program": "dft", "known_error": "On alloys and other crystals with few anions or none in our tests, it missed measured formation enthalpies by 0.05 eV per atom and volumes by 1.5% on average. Its competing phases and elements may have used any of our builds. Put on one zero, their energies agreed within 0.13 meV per atom in nine of ten, but about one magnetic run in fifty ended in another state."}, "notes": ["DFT took every step of the relaxation. No distortion of lower symmetry was looked for, except any that an order of spins or orbitals brings, so the crystal may be unstable against one.", "The values with spin–orbit coupling rest on a further run, with no atom moved. All the others leave it out.", "The hull is built from a list of measured and predicted phases of these elements, in the same method. Most of those were relaxed by a learned potential and then loosely by DFT, which in a few left the potential's cell as it was.", "In our tests the cohesive energies of 22 transition metals missed by 0.4 eV per atom on average, and a compound carries its elements' errors in proportion.", "The states at the Fermi level are averaged over about 0.1 eV.", "A label such as Au1 counts that element's sites, in the structure's order.", "The formation energy is relative to fcc Ag, fcc Au and diamond Ge.", "Our list of phases has no other structure of this formula, so none was compared."], "structure": {"cell": {"a": 4.798, "b": 14.481, "c": 3.052}, "sites": [["Ag", "4i", 0, 0.3216, 0], ["Au", "2c", 0.5, 0, 0.5], ["Au", "4j", 0, 0.1552, 0.5], ["Ge", "2a", 0, 0, 0]], "relaxed_in": "r²SCAN", "before_relaxation": {"source": "a calculated one from the Alexandria database", "space_group": "Cmmm", "cell": {"a": 4.899, "b": 14.529, "c": 3.074}, "sites": [["Ag", "4i", 0, 0.3244, 0], ["Au", "2c", 0.5, 0, 0.5], ["Au", "4j", 0, 0.1574, 0.5], ["Ge", "2a", 0, 0, 0]]}}, "values": {"formation_energy_eV_per_atom": 0.048, "energy_above_hull_meV_per_atom": 107, "cohesive_energy_eV_per_atom": 3.27, "band_gap_eV": 0.0, "states_at_fermi_level_per_eV_per_atom": 0.3, "unenhanced_sommerfeld_coefficient_mJ_per_K2_per_mol_of_atoms": 0.72, "density_g_per_cm3": 13.77, "volume_Å3_per_atom": 17.67, "magnetic_order": "none", "formation_energy_with_spin_orbit_eV_per_atom": 0.054, "band_gap_with_spin_orbit_eV": 0.0, "states_at_fermi_level_with_spin_orbit_per_eV_per_atom": 0.31, "dimensions_of_bonding": 3, "is_polar": false, "nearest_neighbours_Å": {"Au–Ge": 2.72, "Ag–Au": 2.85}, "neighbours": {"Ag": "8 Au (2 at 2.85, 4 at 2.86 and 2 at 3.00 Å) and 4 Ag (2 at 3.05 and 2 at 3.17 Å)", "Au1": "4 Ge at 2.84 Å, 4 Ag at 3.00 Å and 6 Au (2 at 3.05 and 4 at 3.29 Å)", "Au2": "2 Ge at 2.72 Å, 6 Ag (2 at 2.85 and 4 at 2.86 Å) and 4 Au (2 at 3.05 and 2 at 3.29 Å)", "Ge": "8 Au (4 at 2.72 and 4 at 2.84 Å) and 2 Ge at 3.05 Å"}, "shortest_distances_of_other_pairs_Å": {"Ag–Ge": 3.53}, "lowest_mixture_of_other_formulas": [{"formula": "Ag2Au3", "space_group": "P4/m", "share_of_atoms": 0.833, "formation_energy_eV_per_atom": -0.071, "structure_is_from": "OQMD"}, {"formula": "Ge", "share_of_atoms": 0.167}], "energy_above_that_mixture_meV_per_atom": 107}, "notes_on_the_results": {"notes": ["No lower state came from starting with parallel or opposed spins."]}, "run_times": {"relaxation_and_ground_state": ["The learned potential PET-MAD, first guess at the structure, which DFT may not use (6 atoms): 12 s on 4 vCPUs (AMD EPYC).", "r²SCAN single point, 19 runs: from 6 s (6 atoms, 336 k-points, light settings) to 26 s (12 atoms, 160 k-points, spin-polarised, light settings) on 4 vCPUs, summing to 4.3 min.", "r²SCAN single point, 4 runs (12 atoms, spin-polarised, light settings): from 9 s (192 k-points) to 12 s (144 k-points) on 16 vCPUs (AMD EPYC), summing to 42 s.", "r²SCAN relaxation, 3 runs (6 atoms): from 8 s (168 k-points, 6 steps) to 23 s (360 k-points, 10 steps) on 4 vCPUs (AMD EPYC), summing to 42 s.", "r²SCAN relaxation, 2 runs (6 atoms): 12 s (864 k-points, 7 steps) and 13 s (840 k-points, 6 steps) on 16 vCPUs (AMD EPYC).", "r²SCAN single point with band energies (6 atoms, 432 k-points, bands at 358 k-points): 9 s on 16 vCPUs (AMD EPYC).", "r²SCAN single point with density of states (6 atoms, 200 k-points, 1,600-point k-mesh for the density of states): 9 s on 4 vCPUs (AMD EPYC).", "r²SCAN+SOC single point with density of states (6 atoms, 200 k-points, 1,600-point k-mesh for the density of states): 20 s on 16 vCPUs (AMD EPYC).", "Together these used 47 vCPU-minutes."]}}